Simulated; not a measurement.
{"formula": "Ba3Al3Si2", "space_group": "Cmcm", "property": "electric field gradients and quadrupole couplings", "method": {"name": "r²SCAN", "program": "dft", "known_error": "In our tests on 74 crystals, 83 quadrupole couplings of various elements lay typically 10% from the measured ones, and within 25% four times in five, though small ones can be far off."}, "notes": ["The gradients are for atoms at rest. Vzz is the tensor's principal value of largest size. A coupling is the size of eQVzz/h, for the isotope's tabulated quadrupole moment Q (Stone, IAEA, INDC(NDS)-0833, 2021). A site's number counts its element's sites in the structure's order."], "caution": "Some of these results are doubtful; see the notes after them.", "values": {"sites": {"Ba1": {"Vzz_1e21_V_per_m2": 3.29, "asymmetry": 0.03, "isotope": "137Ba", "quadrupole_coupling_size_MHz": 18.8, "highest_NQR_line_MHz": 9.4}, "Ba2": {"Vzz_1e21_V_per_m2": 6.56, "asymmetry": 0.62, "isotope": "137Ba", "quadrupole_coupling_size_MHz": 37.4, "highest_NQR_line_MHz": 19.9}, "Al1": {"Vzz_1e21_V_per_m2": 2.08, "asymmetry": 0.64, "Vzz_axis": "along a", "isotope": "27Al", "quadrupole_coupling_size_MHz": 7.38, "highest_NQR_line_MHz": 2.07}, "Al2": {"Vzz_1e21_V_per_m2": -1.35, "asymmetry": 0.53, "Vzz_axis": "towards a neighbouring Al", "isotope": "27Al", "quadrupole_coupling_size_MHz": 4.78, "highest_NQR_line_MHz": 1.37}, "Si": {"Vzz_1e21_V_per_m2": -1.2, "asymmetry": 0.83}}}, "structure": {"cell": {"a": 4.313, "b": 13.043, "c": 16.997}, "sites": [["Ba", "4c", 0, 0.0148, 0.25], ["Ba", "8f", 0, 0.3325, 0.0943], ["Al", "4c", 0, 0.7306, 0.25], ["Al", "8f", 0, 0.0656, 0.0555], ["Si", "8f", 0, 0.3751, 0.6193]], "relaxed_in": "r²SCAN", "starting_structure": "a calculated one from the Alexandria database"}, "ground_state": {"method": "r²SCAN", "program": "dft", "energy_above_hull_meV_per_atom": 46, "magnetic_order": "none"}, "notes_on_the_results": {"notes": ["By Löwdin's projections, Al1's p orbital along the axis of Vzz holds 0.67 electrons, and the two across it 0.73 each on average; Al2's p orbital along the axis of Vzz holds 0.75 electrons, and the two across it 0.72 each on average. These counts move charge from anions to cations, so they compare only between sites with like neighbours, and to about 0.03 electron. In our tests an imbalance of under 0.2 electron followed the gradient poorly.", "At Ba1, Ba2 and Si, a coarser mesh of k-points may change the gradient by up to a quarter, or by 0.04 × 10²¹ V/m² where it is small.", "Where the asymmetry is near 1, Vzz's sign and axis say little."]}, "run_times": {"this_property": ["r²SCAN single point with electric field gradients, 2 runs (16 atoms): 9 s (192 k-points) and 16 s (450 k-points) on 16 vCPUs (AMD EPYC).", "r²SCAN single point (16 atoms, 192 k-points): 14 s on 16 vCPUs (AMD EPYC).", "Together these used 10 vCPU-minutes."]}}